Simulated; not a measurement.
{"film": "amorphous In–Ga–Zn oxide (In:Ga:Zn = 5:1:3)", "defect": "one H in an oxygen vacancy", "method": "Plane-wave PAW DFT in VASP 6.6.1, with the potentials In_d, Ga_d_GW, Zn, O and H, at 450 eV, in a periodic amorphous cell of about 72 metal atoms, made self-consistent at the one k-point (¼, ¼, ¼). Each run begins with a rough one in PBEsol, which in a charged cell gives a BRMIX warning, as it starts from neutral atoms. Every run is a single point at a structure that r²SCAN relaxed in our DFT code, in a cell that a learned potential had quenched. A defect's structure is a minimum from a search about one site. It needn't be the lowest there, nor its charge the stable one. The cell has one defect for about 100 O, and a uniform background cancels any charge. Its O are matched to the perfect film's by the least movement, which also names any vacant site, and a distance from the defect is from the nearest of that site and its H. r²SCAN and LAK are meta-GGAs, and HSE06 is a screened hybrid. A shift is a core electron's binding energy, as XPS sees it, less its element's mean in the perfect cell. An initial-state shift has no hole, and is that of the depth of r²SCAN's 1s level, for the metals too. A shift with the hole comes from the cost in total energy of taking an electron from one atom's O 1s, In 3d, Ga 2p or Zn 2p shell and out of the cell, while the valence electrons relax, without spin, and the atoms and the other core electrons are held. That cost less the 1s level's depth is set against its mean over eight O, or two atoms of that metal, drawn at random from the perfect cell, and the difference is added to the initial-state shift. A defect's cell is aligned with the perfect one on the levels of the half of the atoms that lie furthest from the defect. The atoms described are any hydroxyl's O, the nearest metal to any H on metal and, where electrons are trapped, the nearby metal or pair of metals whose spheres gain most s electrons in r²SCAN. Beside an H, those must also match the metals that hold the electrons in our DFT code. If that leaves no O or no metal, the most changed one is added, which is that within 4 Å whose 1s level the defect moves most, up or down. In, Ga and Zn count as bonded to O within 2.65, 2.35 and 2.5 Å, and to H within 2.45, 2.2 and 2.25, and H to O within 1.3.", "film's_making": "The film is modelled by 6 cubic, periodic and stoichiometric cells of 168 atoms, with no surface and no hydrogen of their own. A learned potential cooled each from a melt, at 10 K/ps from 1,900 to 700 K, at no pressure. 2 more of this film's cells were dropped for beginning to crystallise. r²SCAN relaxed the cells to zero pressure, though a cube keeps a shear stress of about 1 GPa, and aged them: it put a vacancy (neutral, and +2) or a proton at each O, or a hydride beside each metal atom, relaxed, undid that and relaxed again, and kept any form that was over 0.04 eV lower with no O–O or metal–metal bond. A wider search can still find lower ones. A sputtered or ALD film isn't made so, and its structure may differ.", "known_errors": "An initial-state shift can have the wrong sign beside a defect: in our first 450 or so defects, r²SCAN's hole added 0.4 to 1.0 eV at a hydroxyl, and took 0.3 to 1.0 eV from a metal with trapped electrons, 0.2 ± 0.1 from a hydride's metal and 0.1 ± 0.2 from an O beside a vacancy. Beside a charged defect that was alone, with no free carriers, the shifts would be roughly 0.2 eV higher for each positive charge and lower for each negative one, which can be 100% of them, and that isn't added. The few drawn atoms leave the zero of the shifts with a hole unsure by about 0.04 eV, or 8% of a shift of 0.5 eV. In five defects' cells, a cutoff of 600 eV or four k-points moved r²SCAN's shifts by at most 0.01 eV, or 2% of their mean size. Between gases, such shifts were within about 5% of those of PySCF with all electrons, though each metal had only two or three gases. No larger cell was tried, and no second code has repeated a film.", "lab_check": "Against hydroxyls' measured O 1s shifts in eight crystalline hydroxides and oxyhydroxides, r²SCAN's were 14% (0.16 eV) off on average, mostly too small, which passes our bar of 25%. LAK's and HSE06's were 12% off. In amorphous InGaZnO₄, ZnGa₂O₄ and ZnAl₂O₄, seven separations of O 1s from a metal's line, less the same in that metal's own oxide, were 92% (0.23 eV) off in r²SCAN, which misses that bar, though the sources themselves scatter by 0.1 to 0.3 eV. The shifts of metal–metal bonds in GaSe and InSe had the right sign and were 33% too small, but are too few for a test. No shift at a vacancy or a hydride was checked.", "series": "XPS shifts: single H atoms in oxygen vacancies in amorphous In–Ga–Zn oxide (In:Ga:Zn = 5:1:3)", "cell": {"name": "cell 3, site 164", "atoms_with_no_defect": "In40 Ga8 Zn24 O96", "side_Å": 12.96, "film's_density_g/cm³": 6.31}, "charge": "+1", "hydrogen_is": "H on metal", "metals_about_the_vacant_site_in_the_perfect_film": "In3Ga", "atoms_within_4_Å_of_the_defect_or_described_below,_by_their_numbers_in_this_cell,_xyz_in_Å": "the vacant site: -0.13 -0.05 0.03; H 167: 0.00 0.00 0.00; Ga 45: 0.78 0.59 -1.44; In 5: 0.45 -1.61 1.50; In 21: -1.36 1.12 1.57; In 17: -1.88 -1.17 -1.06; O 165: -0.73 -0.02 -2.45; O 131: -2.70 0.51 -0.01; O 72: -1.51 -0.93 2.10; O 90: 1.83 -0.03 1.92; O 123: 2.24 1.37 -0.52; O 132: -0.77 -2.67 0.00; O 140: -0.04 2.62 1.06; O 100: 2.01 -0.89 -1.81; O 129: 0.21 2.39 -2.09; In 39: 3.20 -0.46 0.11; O 146: 2.10 -2.41 0.53; In 10: 2.13 2.73 0.96; Zn 62: -0.24 3.69 -0.75; Zn 53: 2.08 -2.87 -1.40; Zn 69: -1.64 1.82 -2.96; O 111: -3.41 -2.16 0.29", "atoms": [{"line": "O 1s of atom 132", "is": "the most changed O within 4 Å", "neighbours_(and_how_many_O_each_metal_has)": "Zn at 1.98 Å (4 O), In at 2.14 Å (5 O), In at 2.20 Å (5 O), In at 2.27 Å (6 O)", "from_the_defect_Å": 2.69, "in_the_perfect_film": "Zn at 1.94 Å (4 O), In at 2.19 Å (6 O), In at 2.22 Å (6 O), In at 2.22 Å (6 O)", "moved_from_there_Å": 0.12, "initial-state_shift_in_r²SCAN_eV": 0.24, "of_which_the_change_from_the_perfect_film_eV": 0.4, "shift_with_the_hole_eV": {"r²SCAN": 0.11, "LAK": 0.12, "HSE06": 0.13}}, {"line": "Ga 2p of atom 45", "is": "the nearest metal to an H on metal", "neighbours": "O at 1.90, 1.92, 1.96 and 1.99 Å; H at 1.74 Å; nearest metal In at 3.07 Å", "from_the_defect_Å": 1.74, "in_the_perfect_film": "O at 1.88, 1.93, 1.93, 1.98 and 2.01 Å; nearest metal In at 3.08 Å", "moved_from_there_Å": 0.04, "initial-state_shift_in_r²SCAN_eV": 0.42, "of_which_the_change_from_the_perfect_film_eV": 0.36, "shift_with_the_hole_eV": {"r²SCAN": 0.19, "LAK": 0.21, "HSE06": 0.21}}], "other_atoms_within_4_Å": {"columns": "the atom (and its neighbours), its distance from the defect in Å, its initial-state shift in r²SCAN, and the change in that from the perfect film, in eV", "rows": ["In 5 (5 O and 1 H, was 6 O) 2.22 0.28 0.35", "In 21 (5 O and 1 H, was 5 O) 2.29 0.58 0.42", "In 17 (5 O, was 6 O) 2.35 0.50 0.27", "O 165 (InGaZn2) 2.55 0.20 0.29", "O 131 (In3Zn) 2.64 0.11 0.30", "O 72 (In3Zn) 2.64 0.29 0.36", "O 90 (In2Ga) 2.66 0.04 0.09", "O 123 (In2Ga) 2.68 -0.33 -0.04", "O 140 (In2Zn2) 2.82 0.18 0.17", "O 100 (In2GaZn) 2.85 0.09 0.05", "O 129 (InGaZn2) 3.18 0.46 0.08", "In 39 (6 O) 3.24 0.11 0.04", "O 146 (In2Zn2) 3.24 -0.12 0.07", "In 10 (5 O) 3.59 -0.10 -0.02", "Zn 62 (4 O) 3.78 0.28 0.05", "Zn 53 (4 O) 3.81 0.00 -0.02", "Zn 69 (5 O) 3.83 -0.06 0.06", "O 111 (In4) 3.91 0.33 0.23"]}, "initial-state_shifts_in_r²SCAN_of_the_cell's_95_O": {"mean_change_from_the_perfect_film_of_the_11_within_4_Å_eV": 0.18, "greatest_eV": {"here": 0.78, "at_the_same_sites_in_the_perfect_film": 0.79}, "number_over_+0.8_eV": {"here": 0, "at_the_same_sites_in_the_perfect_film": 0}}, "rough_addition_to_the_shifts_beside_the_defect_if_it_were_alone,_with_no_background_or_free_carriers,_as_a_point_charge_in_the_film's_calculated_static_permittivity_eV": 0.18, "mean_seconds_for_one_hole_on_16_vCPUs,_with_the_last_two_starting_from_r²SCAN's_orbitals": {"the start in PBEsol": 256, "r²SCAN": 407, "LAK": 548, "HSE06": 2703}, "run_times": ["r²SCAN ground state, with core levels and field gradients, in VASP, 2 runs (168 atoms): 543 to 755 s each on 16 vCPUs (Intel Xeon).", "single points with a core hole in r²SCAN, then LAK, then HSE06, in VASP, 2 runs (168 atoms): 3,210 to 4,618 s each on 16 vCPUs (AMD EPYC, Intel Xeon).", "LAK ground state, with core levels and field gradients, in VASP (168 atoms): 717 s on 16 vCPUs (Intel Xeon).", "HSE06 ground state, with core levels and field gradients, in VASP (168 atoms): 2,399 s on 16 vCPUs (Intel Xeon)."]}